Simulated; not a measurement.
{"formula": "Pu3SnC", "space_group": "Pm-3m", "property": "optical response and colour of a metal", "method": {"name": "r²SCAN", "program": "dft", "known_error": "In our tests on 21 metals, its reflectance near 633 nm missed the measured one by 4 percentage points in the median, but by 19 to 28 in copper, TiN and AuAl₂, and in an earlier test by 38 in VN."}, "notes": ["The spectrum is that of independent particles, without local fields or spin–orbit coupling. The free electrons' damping isn't calculated, but taken as 0.1 eV. The transitions between bands are smeared by 0.1 eV, and their lifetimes, which would smooth peaks and dips, are left out.", "A reflectance is a flat surface's at normal incidence, and the colour is that of its mirror reflection in daylight. They and ε are means over polarisations. The film is free-standing and has that mean ε, and the sunlight is AM1.5G. The sphere is far smaller than the wavelength, and a value for a range is a mean over photon energy.", "These are the figures of the magnetic order that is given, and can change much with that order. The plasma energy and colour can be far off if the moments are false. Correlation, which makes the electrons of a narrow f band heavier, is left out, so the real plasma energies are probably lower. r²SCAN misplaces the f levels of Pu, so the transitions from or to them are unreliable.", "The lowest plasmon is taken as the first energy at which ε₁ rises through zero with an ε₂ under 2, or under 5 if that zero is sharp. The strongest peak of energy loss can lie far higher. Over 8 eV ε₁ often grazes zero, so the plasmon can be many eV wide, and another zero could have counted. Its energy hasn't been tested against measurement.", "The remaining notes are on the crystal's structure and ground state.", "A partly filled 5f shell has several states in r²SCAN, and a calculation can end in one that is up to 0.1 eV per atom above the lowest, with another gap and another ranking of the magnetic orders. In our tests, r²SCAN's volumes for metals with moments on plutonium ran from 6% too small to 10% too large.", "The ground state's moments on plutonium are the spins alone, without the orbital moments that spin–orbit coupling brings. The real moments on plutonium, and their order, may be quite different, and in many such metals they vanish.", "DFT can miss strong correlation in the 5f bands of plutonium, so the real states at the Fermi level may be quite different.", "r²SCAN can give a metal moments that are too large, or that the real one lacks, and can choose the wrong order."], "caution": "The crystal's structure or ground state is in some doubt; see the notes after the results.", "structure": {"cell": {"a": 4.914}, "sites": [["Pu", "3c", 0, 0.5, 0.5], ["Sn", "1a", 0, 0, 0], ["C", "1b", 0.5, 0.5, 0.5]], "relaxed_in": "r²SCAN", "starting_structure": "a calculated one from the Open Quantum Materials Database"}, "values": {"unscreened_plasma_energy_of_free_electrons_eV": 1.24, "lowest_plasmon_eV": 12.9, "interband_onset_eV": null, "reflectance_percent": {"450 nm": 47, "550 nm": 47, "633 nm": 48, "650 nm": 48}, "permittivity_at_633_nm": {"ε1": 11, "ε2": 19}, "interband_ε2": {"0.5 eV": 10, "0.75 eV": 18, "1 eV": 24, "1.25 eV": 21, "1.5 eV": 16, "2 eV": 19, "3 eV": 14, "5 eV": 8.4}, "colour_CIELAB": {"L*": 75, "a*": -1, "b*": 0, "C*": 1}, "sunlight_absorbed_by_an_opaque_piece_percent": 52, "daylight_through_a_10_nm_film_percent": 23, "absorption_of_a_small_sphere_in_water_um2_per_um3": {"400 to 700 nm": 12, "700 to 1350 nm": 4.0}, "mean_interband_ε2_from_800_to_2500_nm": 18}, "ground_state": {"method": "r²SCAN", "program": "dft", "energy_above_hull_meV_per_atom": 0, "magnetic_order": "ferromagnetic"}, "notes_on_the_results": {"notes": ["The mean ε₁ first rises through zero at 0.18 eV, but with an ε₂ of 42 that is too damped to count as a plasmon. The lowest zero that is sharp, or has little loss, is the plasmon at 12.90 eV.", "Up to 8 eV, the mean ε₂ of the transitions between bands has local peaks of 25 at 1.0 eV and 19 at 2.4 eV. It is already over 1 at 0.3 eV, the lowest energy that is looked at, so no onset is given. A clear window, in which it stays under 1 just above the plasmon, is looked for only where the plasmon lies under 5 eV.", "The absorption of a small sphere of it in water has no strong, clear peak between 0.5 and 5 eV, but rises to 59 μm² per μm³ by 5 eV. The sphere's plasmon needs ε₁ near −3.5 and a small ε₂.", "The remaining notes are on the crystal's structure and ground state.", "Spin–orbit coupling takes the ground state's density of states at the Fermi level from 1.11 to 1.40 per eV per atom. So large a change may come from a sharp peak, and is then unreliable."]}, "run_times": {"this_property": ["r²SCAN single point with independent-particle optics (5 atoms, 686 k-points, 70 empty bands, k·p interpolation between the k-points, spin-polarised): 10 min on 4 vCPUs (Intel Xeon)."]}}